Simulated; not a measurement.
{"formula": "Ni(IO3)2·2H2O", "space_group": "Pbca", "property": "a calculation that gave no result", "of": {"calculation": "magnetocrystalline anisotropy", "settings": {"functional": "r2SCAN", "self-consistent": false}}, "method": {"name": "magnetocrystalline anisotropy, for the crystal as relaxed in r²SCAN+rVV10", "program": "dft"}, "notes": ["The remaining notes are on the crystal's structure and ground state.", "Without a U, the gap in r²SCAN+rVV10 of a compound with moments on an open d shell can be several times too narrow.", "r²SCAN+rVV10 can choose the wrong magnetic order, or give one to a crystal that really has none."], "structure": {"cell": {"a": 6.508, "b": 9.048, "c": 11.988}, "sites": [["Ni", "4a", 0, 0, 0], ["H", "8c", 0.2743, 0.0669, 0.1473], ["H", "8c", 0.249, 0.6053, 0.645], ["I", "8c", 0.2149, 0.2252, 0.3649], ["O", "8c", 0.0527, 0.7104, 0.4492], ["O", "8c", 0.1725, 0.7222, 0.2265], ["O", "8c", 0.1758, 0.0761, 0.8719], ["O", "8c", 0.2413, 0.0183, 0.5971]], "relaxed_in": "r²SCAN+rVV10", "starting_structure": "a measured one from the Crystallography Open Database"}, "ground_state": {"method": "r²SCAN+rVV10", "program": "dft", "energy_above_hull_meV_per_atom": 0, "magnetic_order": "antiferromagnetic"}, "notes_on_the_results": {"notes": ["The anisotropy is not settled, since the spins' response to spin–orbit coupling comes out unstable. An unstable response may be the method's fault, or the calculated collinear order may be no minimum."]}, "run_times": {"this_calculation": ["r²SCAN single point with force-theorem magnetic anisotropy, stopped by an error, 3 runs (60 atoms, 18 k-points, spin-polarised): 2.9 to 5.6 min each on 16 vCPUs (AMD EPYC), summing to 12 min."]}}